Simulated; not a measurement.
{"formula": "Ra2MgUO6", "space_group": "Fm-3m", "property": "refractive index and optical absorption", "method": {"name": "r²SCAN by independent particles, moved to HSE06's gap, without excitons, local fields, phonons or spin–orbit coupling", "program": "dft", "known_error": "In our tests on 54 crystals with direct gaps over 1.2 eV, it missed the refractive index measured below the gap by 3% on average, while Abbe numbers were about a quarter too high, and absorption near the edge was often only half the measured."}, "notes": ["With an empty 5f shell, the real absorption can begin far under HSE06's gap. UO₃'s begins about 1 eV under it (Wei et al., Chem. Sci. 16, 6744, 2025), and uranyl salts absorb from 2.5 eV (Skrodzki et al., Sci. Rep. 8, 11629, 2018), though our HSE06 gives UO₂F₂ a gap of 5.0 eV. If p, d or f levels of uranium form a band edge, spin–orbit coupling mixes them, which can brighten a weak or forbidden transition, though not one that parity forbids. r²SCAN misplaces the f levels of uranium, so the transitions from or to them are unreliable.", "The onsets share the error of HSE06's gap. In our three tests on gaps that end in an empty f level, HSE06 without spin–orbit coupling lay 0 to 1.1 eV above the measured optical gap.", "Coordinates of k are in the reciprocal axes of the conventional cell.", "The remaining notes are on the crystal's structure and ground state.", "Nearly all the compounds of Ra from which the hull is built are copies of like elements' compounds, so a missing competing phase is likelier than usual.", "Where empty 5f levels set the gap, that in r²SCAN can be far narrower than a hybrid functional's, and we haven't tested it against measurement.", "With spin–orbit coupling a gap in r²SCAN is usually too narrow, so it needn't be nearer the real one than the gap without."], "caution": "Some of these results are doubtful; see the notes after them.", "values": {"refractive_index_at_long_wavelengths": 2.01, "electronic_permittivity": 4.02, "refractive_index_at_589_nm": 2.05, "abbe_number": 33, "onset_of_direct_absorption_at_1_per_μm_eV": 3.94, "onset_above_band_gap_eV": 0.11, "onset_of_direct_absorption_at_10_per_μm_eV": 4.75, "direct_absorption_at_589_nm_per_μm": 0, "efficiency_of_an_ideal_solar_cell_0.5_μm_thick_by_direct_absorption_percent": 0.1}, "structure": {"cell": {"a": 8.504}, "sites": [["Ra", "8c", 0.25, 0.25, 0.25], ["Mg", "4a", 0, 0, 0], ["U", "4b", 0.5, 0.5, 0.5], ["O", "24e", 0.2538, 0, 0]], "relaxed_in": "r²SCAN", "starting_structure": "a guess, made by putting other elements into another crystal's structure, with its cell estimated from like compounds, by learned potentials and a fit to DFT's volumes"}, "ground_state": {"method": "r²SCAN", "program": "dft", "energy_above_hull_meV_per_atom": 0, "magnetic_order": "none"}, "notes_on_the_results": {"notes": ["Every transition is moved up by 1.60 eV, which makes the least direct gap 3.87 eV, as in HSE06. The band gap in HSE06 is 3.82 eV, and without phonons nothing is absorbed between the two.", "The transition across r²SCAN's least direct gap, at a point near k = (0.64, 0.64, 0), is forbidden or nearly so: its Kane energy 2|p|²/m is under 0.01 eV. No transition at that point up to 3.0 eV higher has a mean Kane energy of 1 eV.", "Up to 11 eV, the mean ε₂, smoothed by 0.1 eV, has 5 peaks, of which the lowest in energy and the most prominent are 2.2 at 4.9 eV, 2.9 at 5.4 eV, 3.8 at 7.6 eV and 5.5 at 10.4 eV.", "Spin–orbit coupling, which is left out, narrows the least direct gap by 0.36 eV, and may move the onsets by as much."]}, "run_times": {"this_property": ["HSE06 single point with band energies (10 atoms, 4×4×4 k-mesh, bands at 1 k-point): 46 s on 16 vCPUs (Intel Xeon).", "r²SCAN single point with independent-particle optics, 2 runs (10 atoms, 5×5×5 k-mesh): 9 s (1 k-point for the optics, 38 empty bands) and 60 s (55 empty bands, k·p interpolation between the k-points) on 4 vCPUs (Intel Xeon).", "Together these used 17 vCPU-minutes."]}}